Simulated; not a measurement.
{"formula": "AgSb2F11", "space_group": "I4/mcm", "property": "large polarons", "method": {"name": "r²SCAN, by Fröhlich's model and Feynman's solution of it, from the band masses, the Born charges and the vibrations at Γ", "program": "dft", "known_error": "In our tests on six simple semiconductors and halides, the electrons' coupling lay within 20% of the value that follows from measurements in five (listed by Devreese, arXiv:cond-mat/0004497) and was half of it in CuCl (whose measured phonon we took from memory), and holes, edges of d or f bands and compounds of Pb, Bi or Po weren't tested."}, "notes": ["Spin–orbit coupling is left out. Where an edge is made of the levels of Sb, other than s levels, it can change that carrier's mass severalfold, and the other values change with the mass.", "Masses are in electron masses, at the polar phonons' energy from each band edge, and α is the Fröhlich coupling. The model leaves out short-range forces, which can trap a carrier whatever its α.", "Here k is in the reciprocal vectors of the cell that is given.", "The remaining notes are on the crystal's structure and ground state.", "r²SCAN puts Cu's and Ag's filled d levels too high, so such a compound's gap is typically 1 to 2 eV too narrow, and can close.", "With spin–orbit coupling a gap in r²SCAN is usually too narrow, so it needn't be nearer the real one than the gap without."], "caution": "Some of these results are doubtful; see the notes after them.", "structure": {"cell": {"a": 9.122, "c": 10.527}, "sites": [["Ag", "4a", 0, 0, 0.25], ["Sb", "8h", 0.1594, 0.6594, 0], ["F", "4d", 0, 0.5, 0], ["F", "8h", 0.3032, 0.8032, 0], ["F", "32m", 0.0519, 0.2428, 0.3728]], "relaxed_in": "r²SCAN", "starting_structure": "a calculated one from the Alexandria database"}, "values": {"electron_frohlich_coupling": null, "electron_polaron_binding_meV": null, "electron_polaron_mass_m_e": null, "hole_frohlich_coupling": null, "hole_polaron_binding_meV": null, "hole_polaron_mass_m_e": null, "mean_longitudinal_polar_phonon_meV": null}, "ground_state": {"method": "r²SCAN", "program": "dft", "energy_above_hull_meV_per_atom": 18, "magnetic_order": "none"}, "notes_on_the_results": {"notes": ["A vibration at Γ is too near zero to tell whether the crystal would distort. It lies at 27i cm⁻¹, and its kinetic energy is 100% F.", "ε∞ is 2.21. What follows is for the undistorted crystal, and leaves out any vibration that stays imaginary with the long wave's own field. By the others, 1/ε∞ − 1/ε₀, as a mean over directions, is 0.278. The longitudinal polar modes that screen most lie between 8 and 86 meV. One mean stands for them only roughly. Of all this, only ε∞ counts as a value.", "Electrons, at Γ: the conductivity mass is 0.59, and α uses ⟨√m⟩² = 0.59. Summed over the polar modes, α is 5.12, and with a mean phonon of 28 meV the length √(ħ/2mω) is 15.2 Å. The polaron is bound by 155 meV, and its mass is 2.4. None of these numbers for the electrons counts as a value, since the crystal may distort.", "Holes, at the zone-boundary point k = (0, 0, 1): the conductivity mass is 8.6, and α uses ⟨√m⟩² = 8.8. Summed over the polar modes, α is 19.67, and with a mean phonon of 28 meV the length √(ħ/2mω) is 3.9 Å. The polaron is bound by 1250 meV, and its mass is 27000. The polaron's binding and mass are unsure, since so strongly coupled a carrier may well trap itself and hop, which a large polaron's model doesn't describe. None of these numbers for the holes counts as a value, since the crystal may distort."]}, "run_times": {"this_property": ["r²SCAN DFPT Γ-point phonons, permittivity and Born charges with their ground state (28 atoms, 45 k-points, further k-points of its own for the field's response): 89 s on 16 vCPUs (AMD EPYC).", "r²SCAN single point with band energies, 2 runs (28 atoms, 3×3×3 k-mesh, bands at 49 k-points): 9 s each on 16 vCPUs (AMD EPYC).", "Together these used 29 vCPU-minutes."]}}